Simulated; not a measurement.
{"formula": "Sr2CuRuO6", "space_group": "C2/m", "property": "a calculation that gave no result", "of": {"calculation": "the phonons' Boltzmann equation", "settings": {"functional": "r2SCAN", "temperature": 300, "grain": 100}}, "method": {"name": "the phonons' Boltzmann equation, for the crystal as relaxed in r²SCAN", "program": "dft"}, "notes": ["The remaining notes are on the crystal's structure and ground state.", "r²SCAN binds monovalent Cu in oxides too weakly against divalent Cu and the metal, by about 0.1 eV for each Cu atom in our test against measurement. So it makes Cu₂O unstable against CuO and Cu, though the real one is stable.", "r²SCAN can choose the wrong magnetic order, or give one to a crystal that really has none."], "caution": "Some of these results are doubtful; see the notes after them.", "structure": {"cell": {"a": 9.551, "b": 5.498, "c": 5.587, "beta": 125.78}, "sites": [["Sr", "4i", 0.2506, 0, 0.7489], ["Cu", "2a", 0, 0, 0], ["Ru", "2d", 0, 0.5, 0.5], ["O", "4i", 0.2519, 0, 0.1955], ["O", "8j", 0.0297, 0.254, 0.2849]], "relaxed_in": "r²SCAN", "starting_structure": "a calculated one from the Open Quantum Materials Database"}, "ground_state": {"method": "r²SCAN", "program": "dft", "energy_above_hull_meV_per_atom": 31, "magnetic_order": "antiferromagnetic", "kind_of_order_is_decided_in_this_method": false}, "notes_on_the_results": {"notes": ["The conductivity isn't settled, since the fitted force constants miss the cubic forces by 37.9%, where the limit is 25%. That is a failure of the fit, which in a magnet or a metal can come of the electrons changing their state as the atoms move.", "The remaining notes are on the crystal's structure and ground state.", "The crystal's relaxation began in space group P-1 with 10 atoms in the primitive cell, and ended within 0.03 Å of the higher symmetry of space group C2/m.", "The magnetic order is undecided, since the lowest states are too close to rank with confidence.", "In its magnetic order, a distortion shifts atoms by up to 0.07 Å, which is averaged out in the structure that is given.", "Without a U, the gap in r²SCAN of a compound with moments on an open d shell can be several times too narrow.", "The ground state leaves out spin–orbit coupling, which is strong on Ru, and can change or remove the moments, and with them the order and any gap."]}, "run_times": {"this_calculation": ["Drawing of randomly displaced supercells: 2 s on 4 vCPUs (Intel Xeon).", "r²SCAN single point, 74 runs (spin-polarised): from 53 s (60 atoms, 3×3×3 k-mesh) to 11 min (100 atoms, 48 k-points) on 16 vCPUs (Intel Xeon), summing to 3.6 h.", "PBEsol+U single point, 12 runs (20 atoms, spin-polarised): from 20 s (24 k-points, light settings) to 89 s (40 k-points) on 4 vCPUs (Intel Xeon), summing to 10 min.", "PBEsol+U single point (20 atoms, 400 k-points, spin-polarised): 1.9 min on 16 vCPUs (Intel Xeon).", "PBEsol+U search for the lowest filling of the orbitals, 2 runs (20 atoms, 12 k-points, spin-polarised, light settings): 38 s to 3.0 min each on 4 vCPUs (Intel Xeon).", "PBEsol+U relaxation, 2 runs (20 atoms, 168 k-points, spin-polarised): 2.5 min (3 steps) and 6.3 min (24 steps) on 16 vCPUs (Intel Xeon).", "PBEsol+U single point with band energies, 3 runs (20 atoms, 400 k-points, spin-polarised): from 2.4 min (bands at 15 k-points) to 2.8 min (bands at 539 k-points) on 16 vCPUs (Intel Xeon), summing to 7.7 min.", "phono3py, harmonic phonons, after a fit of force constants to given forces (10 atoms, 990 q-points): 51 s on 16 vCPUs (AMD EPYC).", "Together these used 64 vCPU-hours."]}}